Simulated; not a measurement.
{"formula": "CuZnSe2", "space_group": "Cm", "property": "Bader charges", "method": {"name": "r²SCAN, with Bader's analysis of the density", "program": "our DFT code", "known_error": "In our tests on over 100 crystals, our DFT code's and VASP's mean charges of an element differed by 0.01 e in the median, and by about 0.3 e at most, in perchlorates, where our DFT code's match a calculation with all the electrons."}, "notes": ["Sites are numbered by element in the order of the structure's list, and are given only where an element's atoms differ by 0.05 e or more.", "A Bader charge is not an oxidation state: in a salt it's usually smaller, and in an alloy it also counts how the atoms share the space.", "Our own script averages the atoms' charges, and gives any maximum of the density on a bond between two like atoms of a non-metal or metalloid to those atoms.", "Electrons between the atoms, as in an electride, count as an atom's unless the density has a maximum there."], "caution": "The crystal's structure or ground state is in some doubt; see the notes after the results.", "structure": {"cell": {"a": 13.026, "b": 3.923, "c": 6.825, "beta": 100.82}, "sites": [["Cu", "2a", 0, 0, 0], ["Cu", "2a", 0.2532, 0, 0.7565], ["Zn", "2a", 0.5025, 0, 0.5099], ["Zn", "2a", 0.7496, 0, 0.2537], ["Se", "2a", 0.1851, 0, 0.0574], ["Se", "2a", 0.4376, 0, 0.823], ["Se", "2a", 0.6938, 0, 0.5759], ["Se", "2a", 0.9403, 0, 0.3118]], "relaxed_in": "r²SCAN", "starting_structure": "a calculated one from the Alexandria database"}, "values": {"mean_charges_e": {"Cu": 0.51, "Zn": 0.8, "Se": -0.65}, "charges_of_unlike_sites_e": {"Se1": -0.67, "Se2": -0.57, "Se3": -0.65, "Se4": -0.73}, "mean_basin_volumes_Å3": {"Cu": 14.5, "Zn": 14.5, "Se": 28.4}}, "ground_state": {"method": "r²SCAN", "program": "our DFT code", "energy_above_hull_meV_per_atom": 48, "magnetic_order": "none"}, "notes_on_the_results": {"notes": ["The remaining notes are on the crystal's structure and ground state.", "Another structure of this formula, one from Alexandria in space group R3m, lies 8 meV per atom below the crystal."]}, "run_times": {"this_property": ["Our DFT code, r²SCAN single point with Bader charges (8 atoms, 600 k-points): 42 s on 16 vCPUs (Intel Xeon)."]}}